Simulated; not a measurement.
{"formula": "CoNb2S6", "space_group": "P-1", "property": "orbital make-up of the electronic states", "method": {"name": "r²SCAN+rVV10, with Löwdin's projections of the states", "program": "our DFT code", "known_error": "In our tests on 61 crystals, our DFT code and VASP agreed within 0.05 eV on a centre and 1 point on a share nine times in ten, but another choice of orbitals often changes a share by 10 to 60% of itself, and typically moves a centre by 0.1 eV, or by 0.3 for an early metal's d and 0.7 for a metal's p."}, "notes": ["Our DFT code projects the states on free atoms' orbitals, made orthogonal by Löwdin's method, and our own script averages over energy, so counts and shares are approximate.", "A shell's centre is the mean energy of the middle 80% of its filled states, over all its element's atoms, and its marks are the means around their 10% and 90% points. Its count includes its share of the bonds, so a formally empty shell has one too.", "Energies are from the Fermi level, and states are counted down to −12 eV, or −17 for Nb 4d and S 3p. A shell may have gaps between its marks, so its centre is a mean and needn't be a level. Weight in a distant band can pull a mark far out, and the centre too.", "Densities of states are of both spins, and are converged to about 5%, except beside narrow peaks and in dips. Those at the Fermi level are averaged over about 0.1 eV, so beside a steep edge they take in its tail.", "The rest of the states lies in shells that aren't named, such as most elements' outer s, or in no orbital, as between the atoms. Most metals' empty p shells aren't projected on, so their neighbours' counts and shares take in part of that weight.", "The remaining notes are on the crystal's structure and ground state.", "r²SCAN+rVV10 can give a metal moments that are too large, or that the real one lacks, and can choose the wrong order."], "caution": "The crystal's structure or ground state is in some doubt; see the notes after the results.", "structure": {"cell": {"a": 6.145, "b": 6.546, "c": 9.079, "alpha": 101.74, "beta": 95.41, "gamma": 104.41}, "sites": [["Co", "2i", 0.0012, 0.2681, 0.4995], ["Nb", "2i", 0.0802, 0.4533, 0.2092], ["Nb", "2i", 0.0807, 0.9541, 0.2096], ["S", "2i", 0.2103, 0.3484, 0.7247], ["S", "2i", 0.21, 0.8474, 0.7279], ["S", "2i", 0.2218, 0.6878, 0.037], ["S", "2i", 0.2242, 0.1876, 0.0363], ["S", "2i", 0.2967, 0.8013, 0.3854], ["S", "2i", 0.3008, 0.3029, 0.382]], "relaxed_in": "r²SCAN+rVV10", "starting_structure": "a calculated one from the Open Quantum Materials Database"}, "values": {"filled_shells": {"Co 3d": {"electrons_per_atom": 7.7, "centre_eV": -1.97, "lower_mark_eV": -4.3, "upper_mark_eV": -0.6}, "Nb 4d": {"electrons_per_atom": 3.9, "centre_eV": null, "lower_mark_eV": null, "upper_mark_eV": -1.1}, "S 3p": {"electrons_per_atom": 4.4, "centre_eV": -3.22, "lower_mark_eV": -5.4, "upper_mark_eV": -1.0}}, "states_at_the_fermi_level_per_eV_per_atom": 0.13, "mean_states_per_eV_per_atom_in_ranges_from_the_fermi_level": {"−1.5 to 0 eV": 0.72, "−0.3 to 0 eV": 0.14, "0 to 0.3 eV": 0.18, "0 to 1.5 eV": 0.3}, "shares_at_the_fermi_level_percent": {"Nb 4d": 46, "S 3p": 32, "Co 3d": 14, "the rest": 8}, "states_at_the_fermi_level_per_eV_per_atom_of_its_element": {"Co 3d": 0.16, "Nb 4d": 0.26, "S 3p": 0.061}}, "ground_state": {"method": "r²SCAN+rVV10", "program": "our DFT code", "energy_above_hull_meV_per_atom": 76, "magnetic_order": "antiferromagnetic", "kind_of_order_is_decided_in_this_method": false}, "notes_on_the_results": {"notes": ["Part of Nb 4d lies far down, among the s bands, which pull its lower mark down to −10.3 eV, and can pull its centre too, which comes out at −3.81 eV, so neither is given as a value.", "Within 1.5 eV of the Fermi level the density of states, per eV and atom and averaged over about 0.1 eV, is highest (1.03) at −1.10 eV. Within 1.5 eV of the Fermi level it is lowest (0.046) at +0.35 eV.", "The remaining notes are on the crystal's structure and ground state.", "The crystal's relaxation began in space group C2/m with 9 atoms in the primitive cell, and didn't keep that symmetry.", "The magnetic order is undecided, since the lowest states are too close to rank with confidence.", "Against the structure on which the magnetic orders were first compared, the lowest one's relaxation strains the crystal by up to 1.5% and shifts atoms by up to 0.12 Å.", "The ground state's bands, in r²SCAN+rVV10, touch or overlap only slightly, and that functional can close a real gap."]}, "run_times": {"this_property": ["Our DFT code, r²SCAN+rVV10 single point with density of states (36 atoms, 80 k-points, 504-point k-mesh for the density of states, spin-polarised): 7.5 min on 16 vCPUs (AMD EPYC)."]}}